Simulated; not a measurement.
{"formula": "Ni3TeO6", "space_group": "R3", "property": "relaxed structure and ground state", "method": {"name": "BEEF-vdW", "program": "VASP 6.6.1", "in_general": "The crystal is relaxed with density functional theory in VASP, a plane-wave PAW code, using BEEF-vdW, a nonlocal van der Waals functional that was trained on molecules, solids and surfaces, with spin. DFT starts from a learned potential's guess (PET-MAD or PET-OMat) where that lies near the starting structure, and from the starting structure too where the guess goes far. A few collinear magnetic orders are tried wherever a moment survives, and the relaxation keeps the starting symmetry unless such an order lowers it. All this is at 0 K, for perfectly ordered crystals, without zero-point energy, spin–orbit coupling or a Hubbard U. VASP gives the energies, forces and stresses, and our own optimiser moves the atoms and the cell, with the stress corrected for the finite cutoff."}, "structure": {"cell": {"a": 5.181, "c": 14.02}, "sites": [["Ni", "3a", 0, 0, 0], ["Ni", "3a", 0, 0, 0.2035], ["Ni", "3a", 0, 0, 0.4942], ["Te", "3a", 0, 0, 0.6938], ["O", "9b", 0.0288, 0.6832, 0.7618], ["O", "9b", 0.0359, 0.3702, 0.2668]], "relaxed_in": "BEEF-vdW", "starting_structure": "a measured one from the Crystallography Open Database", "before_relaxation": {"space_group": "R3", "cell": {"a": 5.109, "c": 13.767}, "sites": [["Ni", "3a", 0, 0, 0], ["Ni", "3a", 0, 0, 0.2017], ["Ni", "3a", 0, 0, 0.4939], ["Te", "3a", 0, 0, 0.6958], ["O", "9b", 0.032, 0.6917, 0.7659], ["O", "9b", 0.04, 0.3702, 0.2718]]}}, "values": {"volume_Å3_per_atom": 10.86, "density_g_per_cm3": 6.11, "formation_energy_eV_per_atom": -0.824, "band_gap_eV": 0.61, "least_direct_gap_eV": 0.76, "magnetic_order": "ferrimagnetic", "net_spin_moment_μB_per_formula_unit": 2.0, "largest_atomic_spin_moment_μB": 1.53}, "measured": ["Measured at 292 K: a = 5.109 Å and c = 13.767 Å (Becker and Berger, Acta Crystallographica E, 2006; COD 2211031). The relaxed volume is 4.7% larger. In the measured cell, the relaxed fractional coordinates put every atom within 0.07 Å of its measured place."], "notes_on_the_results": {"notes": ["Relaxed Ni₃TeO₆: space group R3, 10 atoms in the primitive cell, 10.86 Å³ per atom, 6.11 g/cm³", "Neighbours: Ni1 has 6 O (3 at 2.05 and 3 at 2.10 Å) [NiO₆ octahedron, angles 82 to 101°]. Ni2 has 6 O (3 at 2.04 and 3 at 2.22 Å) [NiO₆ octahedron, angles 78 to 102°]. Ni3 has 6 O (3 at 2.06 and 3 at 2.14 Å) [NiO₆ octahedron, angles 77 to 102°]. Te has 6 O (3 at 1.97 and 3 at 2.02 Å) [TeO₆ octahedron, angles 82 to 99°]. O1 has 1 Te at 1.97 Å and 3 Ni (1 at 2.06, 1 at 2.10 and 1 at 2.22 Å). O2 has 1 Te at 2.02 Å and 3 Ni (1 at 2.04, 1 at 2.05 and 1 at 2.14 Å). The shortest Ni–Ni distance is 2.85 Å.", "Formation energy: −0.824 eV per atom, from ferromagnetic fcc Ni (space group Fm-3m), trigonal Te (space group P3_121) and O₂ molecules.", "Magnetism: ferrimagnetic, with a net moment of 2.00 μB per formula unit (μ₀M = 0.215 T). Spins are opposed in all of the Ni1–Ni2 pairs at 2.85 Å and in none of the Ni2–Ni3 pairs at 3.05 Å. The moments within atomic spheres, whose radii are about 0.4 of each atom's shortest bond and so grow with it, are Ni1 −1.45, Ni2 1.53, Ni3 1.50, O2 0.09 μB.", "This is the lowest state found from 17 collinear starts. On the structure relaxed from parallel spins, rougher runs with fewer k-points give the states these energies in meV per Ni, by the share of pairs that are opposed: this order (all of Ni1–Ni2 at 2.87 Å, none of Ni2–Ni3 at 3.06 Å, all of Ni1–Ni2 at 3.49 Å and all of Ni1–Ni3 at 3.85 Å), −34; none of Ni1–Ni2 at 2.87 Å, none of Ni2–Ni3 at 3.06 Å, all of Ni1–Ni2 at 3.49 Å and all of Ni1–Ni3 at 3.85 Å, −32; none of Ni1–Ni2 at 2.87 Å, 1/3 of Ni2–Ni3 at 3.06 Å, 1/3 of Ni1–Ni2 at 3.49 Å and 2/3 of Ni1–Ni3 at 3.85 Å, −24; parallel, 0. With each relaxed and with the full k-points, this state lies 41 meV per Ni below parallel spins. The list leaves out further states, from −23 up.", "Band gap (BEEF-vdW): 0.61 eV, from the top of the valence bands at a point near k = (0, 0, 1) in the minority spin to the bottom of the conduction bands at Γ in the other. The least direct gap within one spin is 0.76 eV, at a point near k = (0, 0, 0.02). Here k is in the reciprocal axes of the conventional cell."]}, "run_times": {"this_calculation": ["VASP, BEEF-vdW single point, 10 runs (10 atoms): from 56 s (108 k-points, spin-polarised, light settings) to 4.6 min (6×6×6 k-mesh, spin-polarised) on 16 vCPUs (AMD EPYC), summing to 19 min.", "VASP, BEEF-vdW single point, 13 runs (20 atoms, spin-polarised): from 2.0 min (49 k-points, light settings) to 7.7 min (64 k-points, light settings) on 32 vCPUs, summing to 47 min.", "The learned potential PET-OMat, finite-difference Hessian to precondition DFT's relaxation, 3 runs: from 7 s (10 atoms) to 8 s (20 atoms) on 4 vCPUs (AMD EPYC), summing to 23 s.", "VASP, BEEF-vdW relaxation, 2 runs (10 atoms, 98 k-points, spin-polarised, 4 steps): 3.9 to 6.5 min each on 16 vCPUs.", "VASP, BEEF-vdW relaxation (20 atoms, 49 k-points, spin-polarised, 3 steps): 5.0 min on 32 vCPUs (AMD EPYC).", "VASP, BEEF-vdW single point with band energies (10 atoms, 6×6×6 k-mesh, bands at 265 k-points, spin-polarised): 7.2 min on 16 vCPUs (AMD EPYC).", "Together these used 38 vCPU-hours."]}}